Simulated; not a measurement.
{"formula": "Ca6RuO8", "space_group": "Fm-3m", "property": "Mössbauer parameters", "of": {"nucleus": "99Ru"}, "method": {"name": "r²SCAN", "program": "dft", "known_error": "In our tests its isomer shifts missed 11 measured ones by 0.06 mm/s on average, of a range of 1.9."}, "notes": ["The parameters are for atoms at rest. Velocities are for the γ ray of 89.4 keV. The coupling is eQVzz, for the excited level's tabulated quadrupole moment Q of +231 mb (Stone, IAEA, INDC(NDS)-0833, 2021).", "The hyperfine field rests on the calculated magnetic order, leaves out its orbital and dipolar parts, which can be as large, and isn't given as a value. In our tests on two oxides, with parallel spins, it was 0.9 and 2.9 times the measured one.", "The isomer shift is against Ru metal, from the density at the nucleus by a straight line that is fitted to the measured shifts of 11 sites. Four of those are complex ions, which we calculated in salts of our own choice. We haven't compared this nucleus's calculated couplings with measured ones.", "The gradients are those of the magnetic state, whose order, uneven filling of the orbitals or slight distortion can give a site a gradient or an asymmetry that the structure's symmetry forbids.", "The gradient at Ru depends on how its open d shell is filled, which spin–orbit coupling, left out here, can change. In our tests on four salts of Fe with nearly degenerate d orbitals, the splittings were mostly 1.6 to 3 times too large.", "The remaining notes are on the crystal's structure and ground state.", "r²SCAN can choose the wrong magnetic order, or give one to a crystal that really has none."], "caution": "The crystal's structure or ground state is in some doubt; see the notes after the results.", "values": {"sites": {"Ru": {"isomer_shift_mm_per_s": -0.34, "quadrupole_coupling_mm_per_s": 1.32, "Vzz_1e21_V_per_m2": 17.1, "asymmetry": 0, "Vzz_axis": "along ⟨100⟩ (towards a neighbouring O)", "contact_hyperfine_field_T": null}}}, "structure": {"cell": {"a": 9.431}, "sites": [["Ca", "24d", 0, 0.25, 0.25], ["Ru", "4a", 0, 0, 0], ["O", "8c", 0.25, 0.25, 0.25], ["O", "24e", 0.2183, 0, 0]], "relaxed_in": "r²SCAN", "starting_structure": "a calculated one, made by putting other elements into a structure from the Materials Project or the Crystallography Open Database and relaxing it with the learned potential PET-OMat"}, "ground_state": {"method": "r²SCAN", "program": "dft", "energy_above_hull_meV_per_atom": 10, "magnetic_order": "antiferromagnetic"}, "notes_on_the_results": {"notes": ["At Ru the calculation gives a contact hyperfine field of size 36.9 T.", "By Löwdin's projections, Ru's d orbitals hold 6.23 electrons, and dxy + dx²−y² − (dxz + dyz)/2 − dz² is +0.66, with z along the axis of Vzz. These counts move charge from anions to cations, so they compare only between sites with like neighbours, and to about 0.03 electron. A positive imbalance makes Vzz more positive, but uneven p orbitals, which aren't counted, often outweigh it.", "The structure's symmetry would allow no gradient at Ru, but the magnetic order, or a distortion too slight to be shown, breaks that symmetry.", "The remaining notes are on the crystal's structure and ground state.", "In its magnetic order, a distortion strains the crystal by up to 0.5% and shifts atoms by up to 0.05 Å, which is averaged out in the structure that is given.", "Without a U, the gap in r²SCAN of a compound with moments on an open d shell can be several times too narrow.", "The ground state leaves out spin–orbit coupling, which is strong on Ru, and can change or remove the moments, and with them the order and any gap."]}, "run_times": {"this_property": ["r²SCAN single point with electric field gradients (30 atoms, 96 k-points, spin-polarised): 17 s on 16 vCPUs (AMD EPYC).", "r²SCAN single point (30 atoms, 96 k-points, spin-polarised): 20 s on 16 vCPUs (AMD EPYC).", "Together these used 9.9 vCPU-minutes."]}}